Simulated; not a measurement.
{"material": "Ge/Al₀.₁₂₅Ga₀.₈₇₅As on GaAs(110)", "family": "junctions between semiconductors of different families", "design": {"substrate": "GaAs", "face": "110", "first": "Ge", "second": "Al0.125Ga0.875As"}, "junction": "Ge/Al₀.₁₂₅Ga₀.₈₇₅As on GaAs(110)", "substrate": "GaAs", "face": "110", "method": "VASP. Each layer is strained to the substrate's lattice and relaxed in r²SCAN+rVV10. Its band edges are HSE06's, plus the shift that spin–orbit coupling gives the valence edge in r²SCAN. A superlattice of the two, relaxed in r²SCAN, lines them up. An alloy's conduction edge is the centre of its lowest unfolded valley. Its valence edge comes from the centre of its cell's three top levels, split again by the standard three-band formula, with its parents' calculated splitting under this strain and the cell's own strength of spin–orbit coupling.", "check_against_measurements": {"summary": "Against 14 measured junctions between families, the barrier for holes missed by 0.38 eV on average and by up to 0.75. Ten have germanium or its tin alloy as one side, six of them from one laboratory, and all ten steps came out too large in size. Only two join a III–V to a II–VI, and both came out about 0.2 eV too small. The other two, with silicon and copper chloride, came out 0.6 eV too small, and silicon-rich layers were left out of these rules after that was seen. Ten were measured on (001), where the offset depends on the interface's make-up, and all were calculated on (110). Barriers for electrons missed by 0.34 on average, their changes were no better than predicting none, and the gaps weren't scored.", "properties": {"barrier for holes": {"bar": "missed, with values 0.38 eV off on average against a bar of 0.34, though its error in a change is 0.17 where predicting no change has 0.49", "least_change_taken_as_resolved": "0.65 eV"}}, "failed": {"barrier for electrons": "an error in a change of 0.34 eV, against a bar of 0.17 and 0.33 for predicting no change"}}, "limits": "The atoms are at rest and the interfaces abrupt. Each layer is taken as coherent and uniform, whether or not it could be grown so. This method's gaps are mostly too small, by up to about 0.3 eV in cubic III–V compounds, 0.5 in cubic II–VI ones and 0.9 in ZnO, so it can close a narrow gap that is really open. Real interfaces between families mix and dope each other, which is left out. Against the centre of the top levels in cells of 256 atoms, in r²SCAN without spin–orbit coupling, an alloy's valence edge was mostly within 0.04 eV, but up to 0.12 too low in alloys of very unlike anions, whose highest, partly localised level lay up to 0.18 above it. The small cell also mixes the valleys, so the conduction edge can lie 0.3 eV above the cell's lowest level, and is then uncertain by about 0.1.", "definition": "A barrier is the step in energy that a carrier meets in passing from the first layer into the second, as the mean of the superlattice's two interfaces. For electrons it is the second layer's conduction edge less the first's, and for holes the first layer's valence edge less the second's.", "barriers_eV": {"HSE06": {"electrons": 0.055, "holes": 0.685}, "HSE06 with spin–orbit coupling": {"electrons": 0.055, "holes": 0.674}}, "alignment_as_calculated": "of type I, with both carriers in the first layer, though its smaller barrier is near enough to zero for the method's error to change the type", "first_layer": {"material": "Ge", "cell": "four atoms", "unstrained_a_by_Vegards_law_A": 5.65, "mean_strain_in_plane_percent": 0.02, "strain_along_growth_axis_percent": 0.04, "mean_tensile_stress_in_plane_GPa": -0.0, "mean_bond_lengths_A": {"Ge–Ge": 2.447}, "band_gap_eV": {"HSE06": 0.806, "HSE06 with spin–orbit coupling": 0.711}, "HSE06_valleys_above_conduction_edge_eV": {"L": [0.0, 0.0, -0.0, -0.0], "Γ": [0.08], "Δ": [0.24, 0.24, 0.24], "X": [0.44, 0.44, 0.44]}, "r2SCAN_splitting_of_top_two_valence_bands_eV": 0.002, "structure_before_relaxing": {"cell_A": [[3.996, 0.0, 0.0], [0.0, 5.651, 0.0], [0.0, 0.0, 3.995]], "symbols": ["Ge", "Ge", "Ge", "Ge"], "positions_A": [[0.0, 0.0, 0.999], [0.0, 1.413, 2.996], [1.998, 2.826, 2.996], [1.998, 4.238, 0.999]]}, "structure_after_relaxing": {"cell_A": [[3.996, 0.0, 0.0], [0.0, 5.651, 0.0], [0.0, 0.0, 3.997]], "symbols": ["Ge", "Ge", "Ge", "Ge"], "positions_A": [[0.0, 0.0, 0.999], [-0.0, 1.413, 2.998], [1.998, 2.826, 2.998], [1.998, 4.238, 0.999]]}}, "second_layer": {"material": "Al0.125Ga0.875As", "cell": "one special quasirandom structure of 32 atoms", "unstrained_a_by_Vegards_law_A": 5.653, "mean_strain_in_plane_percent": -0.04, "strain_along_growth_axis_percent": -0.03, "mean_tensile_stress_in_plane_GPa": -0.1, "mean_bond_lengths_A": {"Al–As": 2.446, "Ga–As": 2.447}, "band_gap_eV": {"HSE06": 1.547, "HSE06 with spin–orbit coupling": 1.441}, "HSE06_valleys_above_conduction_edge_eV": {"Γ": [0.0], "L": [0.31, 0.31, 0.31, 0.31], "Δ": [0.5, 0.49, 0.49], "X": [0.51, 0.51, 0.51]}, "splitting_of_top_two_valence_bands_from_its_parents_under_this_strain_eV": 0.003, "small_cells_own_highest_level_above_the_valence_edge_eV": -0.001, "structure_before_relaxing": {"cell_A": [[7.992, 0.0, 0.0], [0.0, 11.302, 0.0], [0.0, 0.0, 7.996]], "symbols": ["Al", "As", "Ga", "As", "Ga", "As", "Al", "As", "Ga", "As", "Ga", "As", "Ga", "As", "Ga", "As", "Ga", "As", "Ga", "As", "Ga", "As", "Ga", "As", "Ga", "As", "Ga", "As", "Ga", "As", "Ga", "As"], "positions_A": [[0.0, 0.0, 1.0], [0.0, 1.413, 2.999], [1.998, 2.826, 2.999], [1.998, 4.238, 1.0], [0.0, 0.0, 4.998], [0.0, 1.413, 6.997], [1.998, 2.826, 6.997], [1.998, 4.238, 4.998], [0.0, 5.651, 1.0], [0.0, 7.064, 2.999], [1.998, 8.476, 2.999], [1.998, 9.889, 1.0], [0.0, 5.651, 4.998], [0.0, 7.064, 6.997], [1.998, 8.476, 6.997], [1.998, 9.889, 4.998], [3.996, 0.0, 1.0], [3.996, 1.413, 2.999], [5.994, 2.826, 2.999], [5.994, 4.238, 1.0], [3.996, 0.0, 4.998], [3.996, 1.413, 6.997], [5.994, 2.826, 6.997], [5.994, 4.238, 4.998], [3.996, 5.651, 1.0], [3.996, 7.064, 2.999], [5.994, 8.476, 2.999], [5.994, 9.889, 1.0], [3.996, 5.651, 4.998], [3.996, 7.064, 6.997], [5.994, 8.476, 6.997], [5.994, 9.889, 4.998]]}, "structure_after_relaxing": {"cell_A": [[7.992, 0.0, 0.0], [0.0, 11.302, 0.0], [0.0, 0.0, 7.993]], "symbols": ["Al", "As", "Ga", "As", "Ga", "As", "Al", "As", "Ga", "As", "Ga", "As", "Ga", "As", "Ga", "As", "Ga", "As", "Ga", "As", "Ga", "As", "Ga", "As", "Ga", "As", "Ga", "As", "Ga", "As", "Ga", "As"], "positions_A": [[-0.002, -0.001, 0.998], [0.0, 1.413, 2.996], [1.998, 2.829, 2.999], [1.998, 4.238, 0.998], [-0.001, 0.0, 4.995], [0.001, 1.413, 6.994], [1.997, 2.827, 6.992], [1.999, 4.24, 4.997], [0.0, 5.652, 1.001], [-0.001, 7.065, 2.997], [2.0, 8.475, 2.997], [1.996, 9.89, 0.999], [0.0, 5.652, 4.994], [-0.0, 7.064, 6.993], [2.0, 8.475, 6.994], [1.998, 9.889, 4.995], [3.997, -0.004, 0.999], [3.996, 1.413, 2.997], [5.994, 2.827, 2.999], [5.994, 4.238, 0.999], [3.998, -0.001, 4.996], [3.994, 1.413, 6.994], [5.993, 2.825, 6.992], [5.993, 4.24, 4.996], [3.996, 5.652, 1.001], [3.997, 7.064, 2.998], [5.992, 8.475, 2.997], [5.995, 9.888, 1.0], [3.996, 5.652, 4.994], [3.996, 7.062, 6.992], [5.992, 8.475, 6.994], [5.994, 9.888, 4.994]]}}, "superlattice_before_relaxing": {"cell_A": [[7.992, 0.0, 0.0], [0.0, 11.302, 0.0], [0.0, 0.0, 31.972]], "symbols": ["Ge", "Ge", "Ge", "Ge", "Ge", "Ge", "Ge", "Ge", "Ge", "Ge", "Ge", "Ge", "Ge", "Ge", "Ge", "Ge", "Ge", "Ge", "Ge", "Ge", "Ge", "Ge", "Ge", "Ge", "Ge", "Ge", "Ge", "Ge", "Ge", "Ge", "Ge", "Ge", "Ge", "Ge", "Ge", "Ge", "Ge", "Ge", "Ge", "Ge", "Ge", "Ge", "Ge", "Ge", "Ge", "Ge", "Ge", "Ge", "Ge", "Ge", "Ge", "Ge", "Ge", "Ge", "Ge", "Ge", "Ge", "Ge", "Ge", "Ge", "Ge", "Ge", "Ge", "Ge", "Al", "As", "Ga", "As", "Ga", "As", "Al", "As", "Ga", "As", "Ga", "As", "Ga", "As", "Ga", "As", "Ga", "As", "Ga", "As", "Ga", "As", "Ga", "As", "Ga", "As", "Ga", "As", "Ga", "As", "Ga", "As", "Al", "As", "Ga", "As", "Ga", "As", "Al", "As", "Ga", "As", "Ga", "As", "Ga", "As", "Ga", "As", "Ga", "As", "Ga", "As", "Ga", "As", "Ga", "As", "Ga", "As", "Ga", "As", "Ga", "As", "Ga", "As"], "positions_A": [[0.0, 0.0, 0.999], [0.0, 1.413, 2.998], [1.998, 2.826, 2.998], [1.998, 4.238, 0.999], [0.0, 0.0, 4.996], [0.0, 1.413, 6.994], [1.998, 2.826, 6.994], [1.998, 4.238, 4.996], [0.0, 0.0, 8.993], [0.0, 1.413, 10.991], [1.998, 2.826, 10.991], [1.998, 4.238, 8.993], [0.0, 0.0, 12.99], [0.0, 1.413, 14.988], [1.998, 2.826, 14.988], [1.998, 4.238, 12.99], [0.0, 5.651, 0.999], [0.0, 7.064, 2.998], [1.998, 8.477, 2.998], [1.998, 9.889, 0.999], [0.0, 5.651, 4.996], [0.0, 7.064, 6.994], [1.998, 8.477, 6.994], [1.998, 9.889, 4.996], [0.0, 5.651, 8.993], [0.0, 7.064, 10.991], [1.998, 8.477, 10.991], [1.998, 9.889, 8.993], [0.0, 5.651, 12.99], [0.0, 7.064, 14.988], [1.998, 8.477, 14.988], [1.998, 9.889, 12.99], [3.996, 0.0, 0.999], [3.996, 1.413, 2.998], [5.994, 2.826, 2.998], [5.994, 4.238, 0.999], [3.996, 0.0, 4.996], [3.996, 1.413, 6.994], [5.994, 2.826, 6.994], [5.994, 4.238, 4.996], [3.996, 0.0, 8.993], [3.996, 1.413, 10.991], [5.994, 2.826, 10.991], [5.994, 4.238, 8.993], [3.996, 0.0, 12.99], [3.996, 1.413, 14.988], [5.994, 2.826, 14.988], [5.994, 4.238, 12.99], [3.996, 5.651, 0.999], [3.996, 7.064, 2.998], [5.994, 8.477, 2.998], [5.994, 9.889, 0.999], [3.996, 5.651, 4.996], [3.996, 7.064, 6.994], [5.994, 8.477, 6.994], [5.994, 9.889, 4.996], [3.996, 5.651, 8.993], [3.996, 7.064, 10.991], [5.994, 8.477, 10.991], [5.994, 9.889, 8.993], [3.996, 5.651, 12.99], [3.996, 7.064, 14.988], [5.994, 8.477, 14.988], [5.994, 9.889, 12.99], [7.99, 11.301, 16.985], [0.0, 1.413, 18.983], [1.998, 2.829, 18.986], [1.998, 4.238, 16.985], [7.99, 0.0, 20.982], [0.001, 1.413, 22.982], [1.997, 2.827, 22.979], [1.999, 4.24, 20.984], [0.0, 5.652, 16.988], [7.991, 7.065, 18.985], [2.0, 8.475, 18.984], [1.996, 9.89, 16.986], [0.0, 5.652, 20.981], [7.992, 7.064, 22.981], [2.0, 8.475, 22.981], [1.998, 9.889, 20.983], [3.997, 11.298, 16.986], [3.996, 1.413, 18.985], [5.994, 2.827, 18.986], [5.994, 4.238, 16.987], [3.998, 11.301, 20.983], [3.994, 1.413, 22.981], [5.993, 2.825, 22.98], [5.993, 4.24, 20.983], [3.996, 5.652, 16.988], [3.997, 7.064, 18.986], [5.992, 8.475, 18.985], [5.995, 9.888, 16.988], [3.996, 5.652, 20.981], [3.996, 7.062, 22.98], [5.992, 8.475, 22.981], [5.994, 9.888, 20.982], [7.99, 11.301, 24.978], [0.0, 1.413, 26.976], [1.998, 2.829, 26.979], [1.998, 4.238, 24.978], [7.99, 0.0, 28.975], [0.001, 1.413, 30.974], [1.997, 2.827, 30.972], [1.999, 4.24, 28.976], [0.0, 5.652, 24.981], [7.991, 7.065, 26.977], [2.0, 8.475, 26.977], [1.996, 9.89, 24.979], [0.0, 5.652, 28.974], [7.992, 7.064, 30.973], [2.0, 8.475, 30.974], [1.998, 9.889, 28.975], [3.997, 11.298, 24.979], [3.996, 1.413, 26.977], [5.994, 2.827, 26.979], [5.994, 4.238, 24.979], [3.998, 11.301, 28.975], [3.994, 1.413, 30.974], [5.993, 2.825, 30.972], [5.993, 4.24, 28.975], [3.996, 5.652, 24.981], [3.997, 7.064, 26.978], [5.992, 8.475, 26.977], [5.995, 9.888, 24.98], [3.996, 5.652, 28.974], [3.996, 7.062, 30.972], [5.992, 8.475, 30.974], [5.994, 9.888, 28.974]]}, "superlattice_after_relaxing": {"cell_A": [[7.992, 0.0, 0.0], [0.0, 11.302, 0.0], [0.0, 0.0, 31.972]], "symbols": ["Ge", "Ge", "Ge", "Ge", "Ge", "Ge", "Ge", "Ge", "Ge", "Ge", "Ge", "Ge", "Ge", "Ge", "Ge", "Ge", "Ge", "Ge", "Ge", "Ge", "Ge", "Ge", "Ge", "Ge", "Ge", "Ge", "Ge", "Ge", "Ge", "Ge", "Ge", "Ge", "Ge", "Ge", "Ge", "Ge", "Ge", "Ge", "Ge", "Ge", "Ge", "Ge", "Ge", "Ge", "Ge", "Ge", "Ge", "Ge", "Ge", "Ge", "Ge", "Ge", "Ge", "Ge", "Ge", "Ge", "Ge", "Ge", "Ge", "Ge", "Ge", "Ge", "Ge", "Ge", "Al", "As", "Ga", "As", "Ga", "As", "Al", "As", "Ga", "As", "Ga", "As", "Ga", "As", "Ga", "As", "Ga", "As", "Ga", "As", "Ga", "As", "Ga", "As", "Ga", "As", "Ga", "As", "Ga", "As", "Ga", "As", "Al", "As", "Ga", "As", "Ga", "As", "Al", "As", "Ga", "As", "Ga", "As", "Ga", "As", "Ga", "As", "Ga", "As", "Ga", "As", "Ga", "As", "Ga", "As", "Ga", "As", "Ga", "As", "Ga", "As", "Ga", "As"], "positions_A": [[-0.001, 0.023, 1.035], [0.002, 1.504, 2.99], [1.998, 2.922, 3.001], [1.998, 4.262, 0.961], [0.001, 0.079, 4.986], [0.0, 1.49, 6.987], [1.998, 2.904, 7.002], [1.998, 4.316, 5.005], [0.0, 0.078, 8.985], [0.0, 1.49, 10.982], [1.998, 2.904, 11.001], [1.998, 4.315, 9.0], [0.0, 0.096, 12.986], [0.0, 1.437, 15.026], [1.994, 2.85, 14.952], [1.999, 4.328, 12.997], [0.004, 5.676, 1.035], [-0.001, 7.153, 2.99], [1.998, 8.565, 3.004], [1.998, 9.917, 0.971], [0.0, 5.729, 4.987], [-0.0, 7.14, 6.987], [1.998, 8.554, 7.0], [1.998, 9.967, 5.004], [-0.0, 5.728, 8.986], [0.0, 7.142, 10.983], [1.997, 8.556, 11.001], [1.998, 9.966, 8.999], [0.0, 5.74, 12.983], [0.0, 7.091, 15.016], [1.999, 8.5, 14.953], [1.996, 9.981, 12.997], [3.997, 0.023, 1.034], [3.994, 1.504, 2.99], [5.994, 2.914, 3.002], [5.994, 4.27, 0.972], [3.995, 0.079, 4.986], [3.996, 1.49, 6.988], [5.994, 2.903, 7.0], [5.994, 4.316, 5.003], [3.996, 0.077, 8.986], [3.996, 1.49, 10.983], [5.994, 2.903, 11.0], [5.994, 4.315, 8.999], [3.996, 0.089, 12.985], [3.996, 1.444, 15.015], [5.998, 2.85, 14.952], [5.993, 4.328, 12.997], [3.992, 5.675, 1.035], [3.997, 7.154, 2.99], [5.994, 8.566, 3.006], [5.994, 9.916, 0.973], [3.996, 5.729, 4.986], [3.996, 7.141, 6.987], [5.994, 8.554, 7.001], [5.994, 9.969, 5.005], [3.996, 5.729, 8.986], [3.996, 7.144, 10.982], [5.994, 8.556, 11.001], [5.994, 9.967, 8.999], [3.996, 5.741, 12.981], [3.996, 7.09, 15.014], [5.993, 8.5, 14.953], [5.996, 9.981, 12.997], [7.992, 11.259, 16.99], [0.0, 1.332, 19.008], [2.0, 2.742, 18.986], [1.998, 4.195, 17.005], [7.991, -0.075, 21.001], [0.002, 1.341, 22.994], [1.997, 2.751, 22.973], [1.999, 4.164, 20.979], [-0.0, 5.627, 16.96], [7.991, 6.98, 19.002], [2.001, 8.386, 18.992], [2.003, 9.841, 17.011], [0.0, 5.577, 20.996], [7.992, 6.99, 22.991], [2.0, 8.4, 22.978], [1.999, 9.814, 20.982], [3.996, 11.28, 16.959], [3.996, 1.328, 19.002], [5.992, 2.741, 18.988], [5.994, 4.195, 17.007], [3.998, 11.226, 20.998], [3.993, 1.339, 22.99], [5.992, 2.749, 22.975], [5.993, 4.165, 20.979], [3.996, 5.626, 16.959], [3.997, 6.976, 19.002], [5.991, 8.386, 18.991], [5.989, 9.842, 17.011], [3.996, 5.576, 20.996], [3.996, 6.988, 22.99], [5.992, 8.4, 22.978], [5.994, 9.813, 20.98], [7.99, 11.227, 24.983], [-0.0, 1.337, 26.979], [1.998, 2.753, 26.96], [1.998, 4.165, 24.966], [7.989, -0.09, 28.97], [-0.005, 1.364, 30.95], [1.998, 2.782, 30.97], [1.998, 4.158, 28.952], [-0.0, 5.577, 24.986], [7.991, 6.99, 26.981], [1.999, 8.4, 26.963], [1.996, 9.817, 24.971], [-0.002, 5.567, 28.972], [7.992, 7.021, 30.953], [1.998, 8.453, 30.999], [1.998, 9.805, 28.958], [3.997, 11.223, 24.983], [3.996, 1.338, 26.979], [5.994, 2.751, 26.964], [5.994, 4.164, 24.97], [3.999, 11.211, 28.968], [4.001, 1.364, 30.949], [5.994, 2.803, 31.0], [5.993, 4.155, 28.958], [3.996, 5.577, 24.987], [3.996, 6.989, 26.982], [5.992, 8.399, 26.963], [5.996, 9.815, 24.972], [3.997, 5.567, 28.973], [3.996, 7.021, 30.954], [5.994, 8.452, 31.001], [5.994, 9.801, 28.957]]}, "run_times": ["r²SCAN+rVV10 relaxation of a strained layer in VASP, 2 runs (4 to 32 atoms): 121 to 557 s each on 16 vCPUs (AMD EPYC).", "r²SCAN and HSE06 levels of a strained layer in VASP, 2 runs (4 to 32 atoms): 413 to 2,355 s each on 16 vCPUs (AMD EPYC).", "r²SCAN levels of a strained layer, without and with spin–orbit coupling, in VASP, 2 runs (4 to 32 atoms): 45 to 501 s each on 16 vCPUs (AMD EPYC).", "r²SCAN relaxation of the superlattice in VASP (128 atoms): 1,712 s on 60 vCPUs (Intel Xeon)."]}